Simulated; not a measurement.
{"formula": "Be2TeSe", "space_group": "I-42d", "property": "piezoelectric response", "method": {"name": "r²SCAN, from the Berry phases and stresses of strained cells, the Born charges and the vibrations at Γ, at 0 K", "program": "dft", "known_error": "In our tests of r²SCAN on three crystals like wurtzite, d₃₃ was 2 to 20% from the measured one, and a soft crystal's coefficients, or those whose electrons' and atoms' parts largely cancel, can be much further off."}, "notes": ["The coefficients are the independent ones of one domain, in Voigt's notation, with x along a and y in the plane of a and b. e is for a held strain, and d for a free crystal.", "The values leave out spin–orbit coupling.", "The remaining notes are on the crystal's structure and ground state.", "The gap in r²SCAN is typically 20 to 30% too narrow, by our tests.", "With spin–orbit coupling a gap in r²SCAN is usually too narrow, so it needn't be nearer the real one than the gap without."], "structure": {"cell": {"a": 5.412, "c": 10.811}, "sites": [["Be", "8d", 0.2779, 0.25, 0.125], ["Te", "4a", 0, 0, 0], ["Se", "4b", 0, 0, 0.5]], "relaxed_in": "r²SCAN", "starting_structure": "a calculated one from the Alexandria database"}, "values": {"largest_longitudinal_e_C_per_m2": 0.31, "largest_longitudinal_d_pC_per_N": 2.5, "largest_shear_d_pC_per_N": 4.4, "size_of_hydrostatic_d_pC_per_N": 0.0, "largest_longitudinal_g_mV_m_per_N": 35.3, "largest_thickness_coupling_k2_percent": 0.9, "largest_shear_thickness_coupling_k2_percent": 1.6, "largest_clamped_film_e31f_C_per_m2": 0.27, "largest_harvesting_figure_GPa": 1.0, "e_C_per_m2": {"e14": 0.27, "e36": 0.26}, "d_pC_per_N": {"d14": 4.4, "d36": 4.3}, "elastic_constants_GPa": {"C11": 116, "C12": 44.4, "C13": 44.9, "C33": 116, "C44": 60.8, "C66": 60.4}}, "ground_state": {"method": "r²SCAN", "program": "dft", "energy_above_hull_meV_per_atom": 28, "magnetic_order": "none"}, "notes_on_the_results": {"notes": ["The longitudinal e is largest in size along (x, y, z) = (0.58, 0.58, 0.58), at +0.31 C/m². Of that, +0.71 comes from the electrons with the atoms held, and −0.40 from the atoms' shifts, to which the vibration at 472 cm⁻¹ (91% Be, by kinetic energy) gives −0.27.", "A plate's most nearly longitudinal thickness vibration has a coupling k² of up to 0.9%, with the plate's normal along (x, y, z) = (0.58, 0.58, 0.58). Along it, the static permittivity with the cell held is 8.0, and the stiffness against stretching is 149 GPa. A shear thickness vibration's k² is up to 1.6%, with the normal along the lattice's [110]. Its motion is along (x, y, z) = (0.00, 0.00, 1.00), with an e of 0.27 C/m² in size and a stiffness at zero field of 60.8 GPa. The static permittivity along that normal is 8.0.", "In a film that its substrate holds in the plane, the transverse coefficient e₃₁,f, which is the charge on its faces for a stretch in the plane, is up to 0.27 C/m² in size, with the film's normal along a. With that normal, e₃₁,f is −0.27 C/m² for a stretch along (x, y, z) = (0.00, 0.71, −0.71), against +0.27 for one across that. Of the −0.27, −0.62 comes from the electrons with the atoms held, and +0.35 from the atoms' shifts, which follow the vibration at 472 cm⁻¹ (91% Be, by kinetic energy). The harvesting figure e₃₁,f²/ε is up to 1.0 GPa, with the normal along a, where the film's relative permittivity is 8.0.", "In size, the largest longitudinal d is 2.5 pC/N, along (x, y, z) = (0.58, 0.58, 0.58). The largest voltage coefficient g of a plate with electrodes on its faces, which is d over the free crystal's permittivity, both along its normal, is 35.3 mV m/N, along (x, y, z) = (0.58, 0.58, 0.58). The largest shear coefficient of any cut is 4.4 pC/N in size, with the field along a, and the shear in the plane normal to the field. The crystal isn't polar, so an equal pressure on all sides gives no polarisation."]}, "run_times": {"this_property": ["r²SCAN DFPT Γ-point phonons, permittivity and Born charges with their ground state (8 atoms, 5×5×5 k-mesh, 5×5×5 k-mesh for the density and further k-points of its own for the field's response): 16 s on 16 vCPUs (AMD EPYC).", "r²SCAN single point with Berry-phase polarisation, 5 runs (8 atoms, 5×5×5 k-mesh): 10 to 15 s each on 4 vCPUs (AMD EPYC), summing to 63 s.", "Together these used 8.5 vCPU-minutes."]}}